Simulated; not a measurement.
{"formula": "Ca3Cu2Al9", "space_group": "Immm", "property": "Bader charges", "method": {"name": "r²SCAN, with Bader's analysis of the density", "program": "our DFT code", "known_error": "In our tests on over 100 crystals, our DFT code's and VASP's mean charges of an element differed by 0.01 e in the median, and by about 0.3 e at most, in perchlorates, where our DFT code's match a calculation with all the electrons."}, "notes": ["Sites are numbered by element in the order of the structure's list, and are given only where an element's atoms differ by 0.05 e or more.", "A Bader charge is not an oxidation state: in a salt it's usually smaller, and in an alloy it also counts how the atoms share the space.", "Our own script averages the atoms' charges, and gives any maximum of the density on a bond between two like atoms of a non-metal or metalloid to those atoms.", "Electrons between the atoms, as in an electride, count as an atom's unless the density has a maximum there."], "structure": {"cell": {"a": 4.301, "b": 10.08, "c": 12.365}, "sites": [["Ca", "2a", 0, 0, 0], ["Ca", "4i", 0, 0, 0.3094], ["Cu", "4h", 0, 0.2119, 0.5], ["Al", "2d", 0.5, 0, 0.5], ["Al", "8l", 0, 0.2819, 0.1242], ["Al", "8l", 0, 0.3644, 0.3391]], "relaxed_in": "r²SCAN", "starting_structure": "a calculated one from the Alexandria database"}, "values": {"mean_charges_e": {"Ca": 1.31, "Cu": -1.36, "Al": -0.13}, "charges_of_unlike_sites_e": {"Al1": -0.28, "Al2": -0.01, "Al3": -0.23}, "mean_basin_volumes_Å3": {"Ca": 13.9, "Cu": 21.8, "Al": 20.3}}, "ground_state": {"method": "r²SCAN", "program": "our DFT code", "energy_above_hull_meV_per_atom": 65, "magnetic_order": "none"}, "run_times": {"this_property": ["Our DFT code, r²SCAN single point with Bader charges (14 atoms, 375 k-points): 12 s on 16 vCPUs (AMD EPYC)."]}}